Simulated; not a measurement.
{"formula": "SrZn2Al3", "space_group": "P6/mmm", "property": "plasma frequency and Fermi velocity", "method": {"name": "r²SCAN", "program": "The DFT code and BoltzTraP2 26.3.1", "known_error": "In our tests on 28 metals, its plasma frequencies missed the measured ones by 13% in the median and were mostly too high, most of all in the magnets Fe and FeSn, at 1.7 and 2.6 times the measured."}, "notes": ["BoltzTraP2 interpolated the bands from 360 irreducible k-points. The sums over the Fermi surface are at 300 K, without spin–orbit coupling. The plasma frequency is Drude's, unscreened. All electrons are taken to have one mean free path λ, which isn't calculated. Correlations that make electrons heavier are left out."], "structure": {"cell": {"a": 5.685, "c": 4.201}, "sites": [["Sr", "1a", 0, 0, 0], ["Zn", "2c", "1/3", "2/3", 0], ["Al", "3g", 0.5, 0, 0.5]], "relaxed_in": "r²SCAN", "starting_structure": "a calculated one from the Alexandria database"}, "values": {"plasma_frequency_eV": 6.37, "rms_fermi_velocity_1e5_m_per_s": 8.69, "resistivity_times_mean_free_path_1e-16_ohm_m2": 11.1, "lowest_plasma_frequency_eV": 6.3, "highest_plasma_frequency_eV": 6.5, "resistivity_times_mean_free_path_along_best_axis_1e-16_ohm_m2": 11.0, "resistivity_times_mean_free_path_along_worst_axis_1e-16_ohm_m2": 11.3}, "ground_state": {"method": "r²SCAN", "program": "dft", "energy_above_hull_meV_per_atom": 50, "magnetic_order": "none"}, "notes_on_the_results": {"notes": ["The plasma frequency is 6.30 eV in the ab plane and 6.50 along c, with a root mean square of 6.37. On their own k-mesh, these sums have 0.40 states per eV and atom at the Fermi level.", "The resistivity times λ is 11.0 × 10⁻¹⁶ Ω m² in the ab plane and 11.3 along c, with a harmonic mean of 11.1."]}, "run_times": {"this_property": ["r²SCAN single point with band energies, 2 runs (6 atoms, 490 k-points): 7 s (bands at 60 k-points) and 7 s (bands at 171 k-points) on 4 vCPUs (AMD EPYC).", "r²SCAN single point with band energies, 3 runs (6 atoms, 490 k-points): from 5 s (bands at 360 k-points) to 9 s (bands at 320 k-points) on 16 vCPUs, summing to 20 s.", "BoltzTraP2, band interpolation and Boltzmann transport, 3 runs (6 atoms, 5 bands): from 11 s (171 irreducible k-points) to 12 s (360 irreducible k-points) on 4 vCPUs (AMD EPYC), summing to 35 s.", "Together these used 8.6 vCPU-minutes."]}}